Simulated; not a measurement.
{"formula": "C9H14O5", "space_group": "P2_1", "property": "relaxed structure and formation energy", "method": {"name": "r²SCAN+rVV10", "program": "dft", "known_error": "On molecular and organic crystals with hydrogen in our tests, none with a Hubbard U, it put 14 formation energies 0.1 eV per atom below their measured enthalpies, and made volumes 5% too small, on average. Its competing phases and elements may have used any of our builds. Put on one zero, their energies agreed within 0.13 meV per atom in nine of ten, but about one magnetic run in fifty ended in another state."}, "notes": ["The hull is built from a list of measured and predicted phases of these elements, in the same method. Most of those were relaxed by a learned potential and then loosely by DFT, which in a few left the potential's cell as it was.", "The formation energy leaves out zero-point energy, which matters with so much hydrogen.", "The cohesive energy is relative to free atoms, and not to free molecules.", "An organic compound can lie far above the hull and still keep, since its bonds change only over high barriers.", "The groups are judged by their atoms' distances, and leave out bonds to metals.", "A label such as C1 counts that element's sites, in the structure's order.", "The formation energy is relative to graphite, H₂ molecules and O₂ molecules.", "Our list of phases has no other structure of this formula, so none was compared.", "In a crystal of molecules, the gap in r²SCAN+rVV10 was typically 35 to 45% narrower than by G₀W₀ in our tests."], "structure": {"cell": {"a": 7.537, "b": 6.154, "c": 10.347, "beta": 102}, "sites": [["C", "2a", 0.0342, 0, 0.1296], ["C", "2a", 0.0904, 0.1963, 0.2157], ["C", "2a", 0.2221, 0.4593, 0.4689], ["C", "2a", 0.2392, 0.2219, 0.4338], ["C", "2a", 0.2833, 0.0751, 0.5526], ["C", "2a", 0.2919, 0.2577, 0.2263], ["C", "2a", 0.3443, 0.8895, 0.1457], ["C", "2a", 0.3828, 0.1315, 0.1311], ["C", "2a", 0.4154, 0.6762, 0.8431], ["H", "2a", 0.0006, 0.0447, 0.0255], ["H", "2a", 0.0003, 0.3321, 0.1772], ["H", "2a", 0.081, 0.4195, 0.8434], ["H", "2a", 0.119, 0.4789, 0.5279], ["H", "2a", 0.1844, 0.5598, 0.3803], ["H", "2a", 0.1765, 0.0861, 0.6091], ["H", "2a", 0.295, 0.9076, 0.5214], ["H", "2a", 0.3092, 0.431, 0.209], ["H", "2a", 0.3519, 0.5171, 0.5258], ["H", "2a", 0.3544, 0.5917, 0.9157], ["H", "2a", 0.3496, 0.6222, 0.7445], ["H", "2a", 0.3826, 0.2085, 0.9458], ["H", "2a", 0.4107, 0.1249, 0.6163], ["H", "2a", 0.394, 0.8508, 0.8504], ["O", "2a", 0.0772, 0.1461, 0.3476], ["O", "2a", 0.1743, 0.8333, 0.1474], ["O", "2a", 0.2927, 0.1931, 0.001], ["O", "2a", 0.3747, 0.1953, 0.3569], ["O", "2a", 0.4577, 0.7465, 0.1542]], "relaxed_in": "r²SCAN+rVV10", "before_relaxation": {"source": "a measured one from the Crystallography Open Database", "space_group": "P2_1", "cell": {"a": 7.731, "b": 6.286, "c": 10.421, "beta": 102.1}, "sites": [["C", "2a", 0.0392, 0, 0.1265], ["C", "2a", 0.0939, 0.1906, 0.2136], ["C", "2a", 0.2183, 0.4475, 0.4672], ["C", "2a", 0.2382, 0.2155, 0.4311], ["C", "2a", 0.2838, 0.0693, 0.5481], ["C", "2a", 0.2899, 0.2532, 0.2241], ["C", "2a", 0.3422, 0.8899, 0.146], ["C", "2a", 0.3804, 0.1268, 0.1315], ["C", "2a", 0.4212, 0.6699, 0.8404], ["H", "2a", 0.0135, 0.0482, 0.0337], ["H", "2a", 0.0179, 0.3106, 0.1816], ["H", "2a", 0.0661, 0.4316, 0.8498], ["H", "2a", 0.122, 0.4543, 0.5178], ["H", "2a", 0.1804, 0.5264, 0.3838], ["H", "2a", 0.1833, 0.0861, 0.5914], ["H", "2a", 0.2915, 0.9223, 0.5159], ["H", "2a", 0.3019, 0.4083, 0.2105], ["H", "2a", 0.3345, 0.5046, 0.5175], ["H", "2a", 0.366, 0.5908, 0.9054], ["H", "2a", 0.3676, 0.6229, 0.7507], ["H", "2a", 0.38, 0.1988, 0.9478], ["H", "2a", 0.3965, 0.1144, 0.6071], ["H", "2a", 0.4092, 0.8255, 0.8479], ["O", "2a", 0.0815, 0.1395, 0.3447], ["O", "2a", 0.1752, 0.8355, 0.1466], ["O", "2a", 0.2961, 0.1862, 0.0006], ["O", "2a", 0.3717, 0.1952, 0.3551], ["O", "2a", 0.4522, 0.7501, 0.1549]]}}, "values": {"formation_energy_eV_per_atom": -0.427, "energy_above_hull_meV_per_atom": 191, "cohesive_energy_eV_per_atom": 4.58, "band_gap_eV": 4.53, "gap_is_direct": false, "least_direct_gap_eV": 4.56, "density_g_per_cm3": 1.43, "volume_Å3_per_atom": 8.38, "magnetic_order": "none", "covalent_groups_of_non_metals_per_formula_unit": {"C9H14O5": 1}, "dimensions_of_bonding": 0, "is_polar": true, "nearest_neighbours_Å": {"H–O": 0.98, "C–H": 1.09, "C–O": 1.22}, "neighbours": {"C1": "2 H at 1.09 Å (110° apart), 1 O at 1.46 Å and 1 C at 1.51 Å (O–C–C 112°)", "C2 and C6": "1 H at 1.09 to 1.10 Å, 1 O at 1.42 Å and 2 C at 1.51 to 1.55 Å", "C3, C5 and C9": "3 H at 1.09 Å and 1 C at 1.51 to 1.52 Å", "C4": "2 O at 1.43 Å and 2 C at 1.51 and 1.52 Å", "C7": "2 O at 1.22 and 1.33 Å (118° apart) and 1 C at 1.53 Å", "C8": "1 O at 1.43 Å and 3 C (1 at 1.51, 1 at 1.52 and 1 at 1.53 Å)", "H1, H2, H3, H4, H5, H6, H7, H8, H9, H10, H11, H13 and H14": "1 C at 1.09 to 1.10 Å", "H12": "1 O at 0.98 Å, facing 1 O at 1.76 Å (O–H···O 178°)", "O1, O2 and O4": "2 C at 1.33 to 1.46 Å (106 to 119° apart)", "O3": "1 H at 0.98 Å and 1 C at 1.43 Å", "O5": "1 C at 1.22 Å"}, "lowest_mixture_of_other_formulas": [{"formula": "H2O", "space_group": "R-3", "share_of_atoms": 0.536, "formation_energy_eV_per_atom": -1.067, "structure_is_from": "the Materials Project"}, {"formula": "C", "share_of_atoms": 0.286}, {"formula": "CH4", "space_group": "I-43m", "share_of_atoms": 0.179, "formation_energy_eV_per_atom": -0.258, "structure_is_from": "the Materials Project"}], "energy_above_that_mixture_meV_per_atom": 191}, "measured": ["Measured at 190 K: a = 7.731 Å, b = 6.286 Å, c = 10.421 Å and β = 102.10° (Punzo et al., Acta Crystallographica E, 2005; COD 2204851). The relaxed volume is 5.2% smaller. In the measured cell, the relaxed fractional coordinates put every atom but H within 0.07 Å of its measured place, and every H within 0.21 Å. A measured place of H is often rough, above all where it was found with X-rays, which hardly see H and put it too near the atom that it is bonded to."], "notes_on_the_results": {"notes": ["DFT reaches this structure both by itself and after a learned potential has taken the relaxation's first steps. No distortion of lower symmetry was looked for, except any that an order of spins or orbitals brings, so the crystal may be unstable against one.", "Its volume ends 5% smaller than in the measured structure from which it began. The calculation leaves out thermal and zero-point expansion.", "The strongest bonds, judged by their lengths, form separate C₉H₁₄O₅ groups, and the shortest contact between those is H–O at 1.76 Å. Between atoms other than H it is O–O at 2.74 Å.", "No moments survive from a start with parallel spins.", "The band gap is indirect, from the zone-boundary point k = (0.5, 0.5, −0.5) to a point near k = (0, 0.29, 0.5). The least direct gap lies at a point near k = (0.06, 0.41, 0.38). Here k is in the reciprocal axes of the conventional cell."]}, "run_times": {"relaxation_and_ground_state": ["The learned potential PET-MAD, first guess at the structure, which DFT may not use (56 atoms): 43 s on 4 vCPUs (AMD EPYC).", "r²SCAN+rVV10 single point, 2 runs (56 atoms, 18 k-points, spin-polarised): 21 to 22 s each on 16 vCPUs (Intel Xeon).", "r²SCAN+rVV10 relaxation, 4 runs (56 atoms): from 15 s (18 k-points, 5 steps) to 44 s (18 k-points, 14 steps) on 16 vCPUs (Intel Xeon), summing to 2.0 min.", "r²SCAN+rVV10 single point with band energies, 4 runs (56 atoms, 24 k-points): from 29 s (bands at 29 k-points) to 38 s (bands at 65 k-points) on 16 vCPUs (Intel Xeon), summing to 2.4 min.", "Together these used 84 vCPU-minutes."]}}